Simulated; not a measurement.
{"title": "Solution and diffusion of C in amorphous Ru₈₀P₂₀", "host": "amorphous Ru₈₀P₂₀", "guest": "C", "method": "Plane-wave PAW DFT in VASP 6.6.1, as means over periodic cells of 100 to 120 atoms that learned potentials quenched. The learned potential PET-MAD-S 1.6 mapped the guest's sites and hops. r²SCAN chose among them, and relaxed the lowest site and the highest saddle. PBEsol and RPBE are single points on those structures, scaled to their own volumes of the host, and may themselves prefer others. The searches, relaxations and vibrations used 400 eV, the k-point (¼, ¼, ¼), Gaussian smearing of 0.15 eV and, for most elements, cheaper PAW files. The final single points used 500 eV, a shifted 2×2×2 mesh and smearing of 0.1 eV, extrapolated to none, with the files C_GW_new, P_h, Ru_pv. Atoms were moved without spin. r²SCAN's final run was repeated from starting moments for the glass alone, and for another structure if that or a rough test of its own gained over 0.01 eV. The lower counts, and the other methods have no spin. r²SCAN favours moments, so a few μB in a cell needn't mean that the real glass is magnetic. The potential's own forces on the glass alone were subtracted from it, and we added weak springs against the glass's rearrangements, which it puts too low. Sites and tops were ranked by DFT's single points, less the potential's estimate of their further relaxation, and it also chose the steps of DFT's relaxations. The highest saddle was converged on DFT's forces, has a negative curvature along its mode, and was relaxed to both sides. The energies of the other sites and tops are r²SCAN's single points at structures that the potential relaxed, and so are too high, and can lie over the converged saddle. The chain's neighbours and jumps are all the potential's, and its sample of places is spread evenly over the potential's ranking.", "lab_check": "This sort of case hasn't been checked against measurements. For H in metallic glasses, the same calculation mostly gave barriers that were too high, by 30 to 80%, and too low a D.", "known_errors": "Six cells with H, O or F were repeated in r²SCAN in four ways: on a 3×3×3 mesh, at 600 eV with more exact PAW files, relaxed on the final settings, and in a second program (our DFT code). The activation energy of diffusion moved by at most 0.08 eV or 6%, and the solution energy by at most 0.03 eV or 14% for H, and 0.11 eV or 3% for O and F. The search can err by more. A harder map, from another seed, changed neither energy in three cells with H. In six with O or F it left the solution energy alone, and changed the activation energy by −7 to +3%, or once by −13% through a fall of the glass's own. In three with Cl it moved the solution energy by −0.9 to +0.2 eV (up to 70%), and the activation energy by −8 to +39%. Relaxing four more sites in DFT gave a lower total energy in 2 of 12 cells with O or F, by 8 and 24% of the activation energy, perhaps through falls of the glass's own. No other guest had these tests. They came before a further search, with the guest in each host atom's place, which a cell names if it had it. Between the cells of one glass, the activation energy of diffusion has a standard deviation of about 15%. The solution energy's is 0.06 eV for H in alloys and 0.2 eV in nitrides and carbides (of a typical 0.4 eV), 0.2 to 0.3 eV for N, O and F (about 10%), 0.3 to 0.4 eV for B, C and Cl (35 to 50%), and 0.2, 0.45 and 0.7 eV for He, S and Ar (about 20%). Br's is 0.7 eV, as large as its typical value. A smaller difference between two hosts may be chance.", "the_host": {"cells": "3 periodic cells with no surface, chosen from four or five for a low energy and no strong Bragg peak, though so small a cell can be partly ordered or demixed. Learned potentials quenched them from the melt (NEP89, under 1 GPa, at about 2 and 40 K/ps). The learned PET-MAD-S 1.6 annealed each briefly and kept whichever of 500 or more local disturbances, swaps of unlike atoms among them, lowered it, and r²SCAN relaxed it to about zero stress, in our DFT code, which also gave its density and modulus. Such a glass can still settle further, and a deposited film can be more porous, less pure or crystalline.", "atoms_in_a_cell": {"P": 20, "Ru": 80}, "density_g_cm3": 10.66, "rough_bulk_modulus_GPa": 290.0}, "definitions": "The guest is one added, neutral atom in a cell of fixed size. No atom is taken out, so a slow reaction with the film could end lower. Its solution energy is that of the lowest site found, over the glass and one atom's share of diamond, in the same method. The activation energy of permeation is that of the highest saddle on the lowest chain of hops found that repeats without end, in whichever direction is easiest, from the same zero, and can be negative. That of diffusion is the difference of the two. Both are for a dilute guest that has found the lowest site, with no pores, surfaces or other guests, and none of the three includes vibrations. A chain restores the glass once in each period, so any easier way that leaves it changed, as by trading places with its atoms, is missed. Sites at which the potential shows that the glass has had a fall of its own aren't used. Where DFT still finds that the glass's moves at the site or the saddle lower it without the guest, that energy counts from the lower glass. The guest's own damage can hide such a fall, and none is taken out of the total energies of the chain and the other places. Vibrations are the guest's own, harmonic, with the host held, and at the saddle the two highest count. All three can be real there, since the unstable mode also moves the host. A zero-point term is to be added to its energy. D can be off by several orders of magnitude, and by most when cold. It's the chain's mean squared jump times the quantum harmonic rate from the lowest site over the highest saddle, with no tunnelling, no other sites filled and no other saddles. Its mean over the cells is geometric. A partial volume comes from the rise in pressure and the host's rough bulk modulus, and so does the estimated change at a relaxed volume, which isn't included in any value. Neighbours are at most 15% farther than the nearest atom, or 28% once each distance is divided by the sum of the two covalent radii. atoms_near gives the x, y and z from the guest, in Å, of the atoms within 3.4 Å. Charges are Bader's.", "means_over_the_cells": {"solution_energy_eV": {"r²SCAN": 0.53, "PBEsol": 0.41, "RPBE": 0.47}, "activation_energy_of_permeation_eV": {"r²SCAN": 1.91, "PBEsol": 1.88, "RPBE": 1.74}, "activation_energy_of_diffusion_eV": {"r²SCAN": 1.39, "PBEsol": 1.47, "RPBE": 1.27}, "zero-point_terms_eV": {"r²SCAN": {"activation_energy_of_diffusion": -0.01}}, "log10_of_D_in_m²_per_s": {"25 °C": {"r²SCAN": -30.1, "PBEsol": -31.5, "RPBE": -28.1, "spread": 3.4}, "100 °C": {"r²SCAN": -25.4, "PBEsol": -26.5, "RPBE": -23.8, "spread": 2.7}, "400 °C": {"r²SCAN": -17.0, "PBEsol": -17.6, "RPBE": -16.1, "spread": 1.5}}}, "methods_agree_on_the_sign_of": {"solution_energy": true, "activation_energy_of_permeation": true}, "methods'_spread_as_a_%_of_the_activation_energy_of_diffusion": 14, "by_cell": {"cell 1": {"search": "On the potential, 220 starts, 100 shakes of the lower sites and 190 rough paths gave sites at 129 places over 1 Å apart, and 22 saddles. No saddles were found to join 5 of the paths that were refined, which count by their highest points. In its further search for the lowest site, 813 starts had the guest in a host atom's place, and that atom in a hole beside it.", "solution_energy_eV": {"r²SCAN": 0.37, "PBEsol": 0.27, "RPBE": 0.35}, "activation_energy_of_permeation_eV": {"r²SCAN": 1.86, "PBEsol": 1.8, "RPBE": 1.67}, "activation_energy_of_diffusion_eV": {"r²SCAN": 1.49, "PBEsol": 1.53, "RPBE": 1.32}, "r²SCAN": {"lowest_site": {"neighbours_Å": "Ru 2.06, Ru 2.07, Ru 2.07, Ru 2.11, Ru 2.19, Ru 2.20", "charge_e": -0.73, "cell's_moment_μB": {"with_the_guest": 0.0, "glass_alone": 0.0}, "wavenumbers_per_cm": "434, 513, 553", "partial_volume_Å³": 5.9, "estimated_change_at_a_relaxed_volume_eV": -0.06, "host's_largest_move_Å": "Ru 0.46", "without_the_guest": "the glass relaxes back", "atoms_near": "Ru -0.27 -0.06 -2.04; Ru -0.50 1.56 1.26; Ru -2.06 -0.20 0.02; Ru -0.17 -2.03 0.56; Ru 1.61 0.02 1.48; Ru 1.29 1.67 -0.61; Ru -1.38 2.25 -1.20; P 2.49 -1.56 -0.11; P 0.24 -1.37 2.79; Ru 2.37 -0.13 -2.17; Ru 1.15 -2.58 -1.76"}, "highest_saddle": {"neighbours_Å": "Ru 1.87, Ru 1.91, Ru 2.09, Ru 2.16, Ru 2.26, Ru 2.36", "charge_e": -0.75, "cell's_moment_μB": {"with_the_guest": 0.0, "glass_alone": 0.0}, "wavenumbers_per_cm": "198i, 400, 877", "partial_volume_Å³": 9.2, "estimated_change_at_a_relaxed_volume_eV": -0.11, "host's_largest_move_Å": "Ru 0.64", "without_the_guest": "the glass relaxes back", "atoms_near": "Ru 0.61 -1.33 -1.16; Ru -0.86 1.37 1.01; Ru -1.56 -1.27 0.58; Ru 1.10 1.40 -1.22; Ru -1.43 0.82 -1.55; Ru 2.21 0.05 0.81; Ru 0.86 -2.25 1.36; Ru 0.43 0.01 2.78; Ru 1.34 2.46 1.65; P 2.89 -1.43 -0.98; P -1.71 -2.57 -1.35"}, "total_energies_over_the_lowest_site's_on_the_searches'_settings_eV": {"an_even_sample_of_the_places": [["5 Ru", 0.64], ["5 Ru", 0.86], ["6 Ru", 1.05], ["6 Ru", 1.53], ["4 Ru", 1.42], ["5 Ru", 1.69], ["4 Ru", 1.99], ["1 P, 4 Ru", 2.03], ["1 P, 5 Ru", 2.37], ["1 P, 5 Ru", 2.29]], "one_period_of_the_chain": [{"from": "5 Ru", "site_eV": 0.91, "jump_Å": 1.7, "through": "5 Ru", "converged_saddle_eV": 1.48}, {"from": "6 Ru", "site_eV": 0.68, "jump_Å": 1.5, "through": "4 Ru", "top_eV": 1.54}, {"from": "4 Ru", "site_eV": 1.32, "jump_Å": 1.3, "through": "5 Ru", "top_eV": 1.2}, {"from": "6 Ru", "site_eV": 0.68, "jump_Å": 2.2, "through": "4 Ru", "converged_saddle_eV": 1.4}, {"from": "5 Ru", "site_eV": 0.58, "jump_Å": 1.7, "through": "5 Ru", "top_eV": 0.73}, {"from": "6 Ru", "site_eV": 0.16, "jump_Å": 1.0, "through": "6 Ru", "top_eV": 0.88}, {"from": "5 Ru", "site_eV": 0.77, "jump_Å": 1.5, "through": "1 P, 4 Ru", "top_eV": 1.31}, {"from": "1 P, 4 Ru", "site_eV": 1.14, "jump_Å": 2.0, "through": "4 Ru", "top_eV": 1.11}, {"from": "5 Ru", "site_eV": 0.34, "jump_Å": 1.5, "through": "4 Ru", "top_eV": 1.13}, {"from": "4 Ru", "site_eV": 1.11, "jump_Å": 0.9, "through": "4 Ru", "top_eV": 1.08}, {"from": "6 Ru", "site_eV": 1.09, "jump_Å": 1.8, "through": "4 Ru", "rough_path's_top_eV": 1.33}, {"from": "4 Ru", "site_eV": 1.28, "jump_Å": 1.8, "through": "4 Ru", "top_eV": 1.59}, {"from": "5 Ru", "site_eV": 1.19, "jump_Å": 1.6, "through": "6 Ru", "top_eV": 1.23}]}}}, "cell 2": {"search": "On the potential, 220 starts, 100 shakes of the lower sites and 263 rough paths gave sites at 150 places over 1 Å apart, and 79 saddles. No saddles were found to join 3 of the paths that were refined, which count by their highest points. In its further search for the lowest site, 811 starts had the guest in a host atom's place, and that atom in a hole beside it.", "solution_energy_eV": {"r²SCAN": 0.7, "PBEsol": 0.54, "RPBE": 0.6}, "activation_energy_of_permeation_eV": {"r²SCAN": 1.98, "PBEsol": 1.93, "RPBE": 1.79}, "activation_energy_of_diffusion_eV": {"r²SCAN": 1.28, "PBEsol": 1.38, "RPBE": 1.18}, "r²SCAN": {"lowest_site": {"neighbours_Å": "Ru 1.94, Ru 1.98, Ru 2.05, Ru 2.10, Ru 2.15, Ru 2.37", "charge_e": -0.75, "cell's_moment_μB": {"with_the_guest": 0.0, "glass_alone": 0.0}, "wavenumbers_per_cm": "380, 504, 740", "partial_volume_Å³": 6.3, "estimated_change_at_a_relaxed_volume_eV": -0.06, "host's_largest_move_Å": "Ru 0.51", "without_the_guest": "the glass relaxes back", "atoms_near": "Ru -1.43 1.31 0.12; Ru 0.75 -1.16 1.42; Ru 1.12 -1.15 -1.28; Ru 1.04 1.48 -1.06; Ru -1.46 -1.55 -0.27; Ru 0.99 1.52 1.53; Ru -1.09 0.44 -2.39; Ru 2.92 0.11 0.30; Ru -0.93 0.59 2.90; P -0.74 -2.20 -2.37"}, "highest_saddle": {"neighbours_Å": "Ru 1.87, Ru 1.88, Ru 2.03, Ru 2.05", "charge_e": -0.68, "cell's_moment_μB": {"with_the_guest": 0.0, "glass_alone": 0.0}, "wavenumbers_per_cm": "325, 424, 928", "partial_volume_Å³": 8.2, "estimated_change_at_a_relaxed_volume_eV": -0.09, "host's_largest_move_Å": "Ru 0.53", "without_the_guest": "the glass relaxes back", "atoms_near": "Ru -1.35 -1.09 0.68; Ru 0.64 1.74 -0.35; Ru -0.40 -0.70 -1.86; Ru 1.97 -0.49 -0.29; Ru -2.16 1.09 -0.83; Ru -1.24 1.50 1.67; Ru 0.74 -2.83 -0.22; P 1.50 -2.05 1.76; Ru -0.09 -0.84 3.02; Ru 1.60 0.88 -2.71; Ru 1.21 2.10 2.35"}, "total_energies_over_the_lowest_site's_on_the_searches'_settings_eV": {"an_even_sample_of_the_places": [["5 Ru", 0.46], ["5 Ru", 1.0], ["5 Ru", 1.1], ["4 Ru", 0.86], ["6 Ru", 1.38], ["5 Ru", 1.26], ["1 P, 5 Ru", 1.49], ["4 Ru", 1.75], ["1 P, 4 Ru", 2.01], ["1 P, 4 Ru", 2.5]], "one_period_of_the_chain": [{"from": "5 Ru", "site_eV": 0.95, "jump_Å": 1.6, "through": "4 Ru", "converged_saddle_eV": 1.37}, {"from": "6 Ru", "site_eV": 1.4, "jump_Å": 0.1, "saddle": "none on the potential"}, {"from": "6 Ru", "site_eV": 1.38, "jump_Å": 0.2, "through": "5 Ru", "top_eV": 1.41}, {"from": "5 Ru", "site_eV": 1.38, "jump_Å": 1.0, "through": "4 Ru", "top_eV": 1.43}, {"from": "5 Ru", "site_eV": 1.32, "jump_Å": 1.9, "through": "5 Ru", "top_eV": 1.55}, {"from": "6 Ru", "site_eV": 0.82, "jump_Å": 0.1, "through": "6 Ru", "top_eV": 0.93}, {"from": "6 Ru", "site_eV": 0.98, "jump_Å": 2.0, "through": "4 Ru", "top_eV": 1.43}, {"from": "4 Ru", "site_eV": 1.04, "jump_Å": 1.5, "through": "5 Ru", "top_eV": 1.19}, {"from": "6 Ru", "site_eV": 0.85, "jump_Å": 1.4, "through": "4 Ru", "top_eV": 1.47}, {"from": "4 Ru", "site_eV": 1.46, "jump_Å": 1.4, "through": "4 Ru", "top_eV": 1.42}, {"from": "5 Ru", "site_eV": 1.17, "jump_Å": 0.6, "through": "5 Ru", "top_eV": 1.21}, {"from": "5 Ru", "site_eV": 0.97, "jump_Å": 2.0, "through": "4 Ru", "top_eV": 1.1}, {"from": "6 Ru", "site_eV": 0.23, "jump_Å": 1.8, "through": "5 Ru", "top_eV": 0.79}, {"from": "6 Ru", "site_eV": 0.62, "jump_Å": 1.2, "through": "3 Ru", "top_eV": 0.94}, {"from": "5 Ru", "site_eV": 0.71, "jump_Å": 1.8, "through": "5 Ru", "top_eV": 1.12}, {"from": "5 Ru", "site_eV": 0.65, "jump_Å": 1.8, "through": "6 Ru", "top_eV": 0.66}, {"from": "6 Ru", "site_eV": 0.18, "jump_Å": 1.6, "through": "4 Ru", "top_eV": 1.35}, {"from": "1 P, 4 Ru", "site_eV": 1.21, "jump_Å": 1.4, "through": "4 Ru", "top_eV": 1.27}, {"from": "4 Ru", "site_eV": 0.87, "jump_Å": 1.5, "through": "5 Ru", "top_eV": 1.18}, {"from": "6 Ru", "site_eV": 0.31, "jump_Å": 1.5, "through": "5 Ru", "top_eV": 0.69}, {"from": "6 Ru", "site_eV": 0.45, "jump_Å": 2.4, "through": "6 Ru", "top_eV": 1.46}]}}}, "cell 3": {"search": "On the potential, 220 starts, 100 shakes of the lower sites and 251 rough paths gave sites at 144 places over 1 Å apart, and 25 saddles. No saddles were found to join 4 of the paths that were refined, which count by their highest points. In its further search for the lowest site, 833 starts had the guest in a host atom's place, and that atom in a hole beside it.", "solution_energy_eV": {"r²SCAN": 0.51, "PBEsol": 0.42, "RPBE": 0.46}, "activation_energy_of_permeation_eV": {"r²SCAN": 1.9, "PBEsol": 1.92, "RPBE": 1.77}, "activation_energy_of_diffusion_eV": {"r²SCAN": 1.4, "PBEsol": 1.5, "RPBE": 1.31}, "r²SCAN": {"lowest_site": {"neighbours_Å": "Ru 2.00, Ru 2.01, Ru 2.02, Ru 2.08, Ru 2.10, Ru 2.24", "charge_e": -0.81, "cell's_moment_μB": {"with_the_guest": 0.0, "glass_alone": 0.0}, "wavenumbers_per_cm": "482, 553, 565", "partial_volume_Å³": 5.9, "estimated_change_at_a_relaxed_volume_eV": -0.05, "host's_largest_move_Å": "Ru 0.23", "without_the_guest": "the glass relaxes back", "atoms_near": "Ru -0.03 -1.33 1.50; Ru -2.00 0.16 0.17; Ru 0.38 1.83 0.77; Ru 0.00 -1.33 -1.60; Ru 2.07 -0.09 -0.39; Ru -0.51 1.49 -1.59; Ru -1.10 0.91 2.61; P -2.13 -2.01 -0.94; P 2.61 0.24 1.79; P 0.67 0.41 -3.12; Ru 1.91 -2.77 -0.17"}, "highest_saddle": {"neighbours_Å": "Ru 1.90, Ru 1.91, Ru 1.95, Ru 2.37", "charge_e": -0.68, "cell's_moment_μB": {"with_the_guest": 0.0, "glass_alone": 0.0}, "wavenumbers_per_cm": "220i, 534, 864", "partial_volume_Å³": 9.6, "estimated_change_at_a_relaxed_volume_eV": -0.11, "host's_largest_move_Å": "Ru 0.58", "without_the_guest": "the glass relaxes back", "atoms_near": "Ru -1.46 -0.72 0.98; Ru 1.00 -0.79 -1.42; Ru 0.57 1.76 -0.63; Ru -1.82 0.13 -1.51; Ru 1.63 0.30 1.82; P -0.84 1.92 1.32; Ru -0.25 -2.89 -0.68; Ru 1.97 -2.27 0.94; P 2.55 0.85 -1.75"}, "total_energies_over_the_lowest_site's_on_the_searches'_settings_eV": {"an_even_sample_of_the_places": [["5 Ru", 0.77], ["5 Ru", 1.01], ["6 Ru", 1.12], ["5 Ru", 1.56], ["5 Ru", 1.39], ["5 Ru", 1.95], ["1 P, 4 Ru", 2.02], ["1 P, 5 Ru", 1.78], ["2 P, 4 Ru", 2.18], ["1 P, 4 Ru", 2.16]], "one_period_of_the_chain": [{"from": "5 Ru", "site_eV": 0.97, "jump_Å": 2.2, "through": "3 Ru", "converged_saddle_eV": 1.55}, {"from": "5 Ru", "site_eV": 1.1, "jump_Å": 2.2, "through": "5 Ru", "rough_path's_top_eV": 1.46}, {"from": "6 Ru", "site_eV": 0.9, "jump_Å": 0.6, "through": "5 Ru", "top_eV": 0.96}, {"from": "5 Ru", "site_eV": 0.73, "jump_Å": 0.7, "through": "5 Ru", "top_eV": 0.7}, {"from": "5 Ru", "site_eV": 0.55, "jump_Å": 0.7, "through": "6 Ru", "top_eV": 0.63}, {"from": "5 Ru", "site_eV": 0.66, "jump_Å": 0.9, "through": "5 Ru", "top_eV": 0.75}, {"from": "5 Ru", "site_eV": 0.92, "jump_Å": 1.4, "through": "5 Ru", "top_eV": 1.26}, {"from": "7 Ru", "site_eV": 0.51, "jump_Å": 1.2, "through": "4 Ru", "top_eV": 1.01}, {"from": "5 Ru", "site_eV": 0.9, "jump_Å": 1.8, "through": "5 Ru", "top_eV": 1.67}, {"from": "5 Ru", "site_eV": 0.96, "jump_Å": 1.5, "through": "4 Ru", "top_eV": 1.03}, {"from": "5 Ru", "site_eV": 0.43, "jump_Å": 2.3, "through": "6 Ru", "converged_saddle_eV": 1.49}, {"from": "4 Ru", "site_eV": 1.02, "jump_Å": 2.0, "through": "3 Ru", "rough_path's_top_eV": 1.08}, {"from": "5 Ru", "site_eV": 0.77, "jump_Å": 1.0, "through": "5 Ru", "top_eV": 1.17}, {"from": "6 Ru", "site_eV": 1.17, "jump_Å": 1.8, "through": "4 Ru", "top_eV": 1.38}]}}}}, "run_times": ["r²SCAN relaxation of the glass alone, in VASP, 3 runs (100 atoms): 416 to 530 s each on 16 vCPUs (Intel Xeon).", "a map of the guest's sites and hops on the learned potential PET-MAD-S 1.6, 3 runs (101 atoms): 2,200 to 2,554 s each on 32 vCPUs (AMD EPYC, Intel Xeon).", "r²SCAN single points, relaxations and vibrations at the guest's sites, in VASP, 6 runs (101 atoms): 504 to 4,364 s each on 32 vCPUs (Intel Xeon).", "final r²SCAN single point without spin, in VASP, 9 runs (100 to 101 atoms): 1,121 to 2,088 s each on 32 vCPUs (AMD EPYC, Intel Xeon).", "final r²SCAN single point with spin, in VASP, 3 runs (100 atoms): 2,387 to 4,649 s each on 32 vCPUs (AMD EPYC).", "r²SCAN single points with and without spin, in VASP, 6 runs (101 atoms): 518 to 731 s each on 16 vCPUs (AMD EPYC, Intel Xeon).", "final PBEsol single point without spin, in VASP, 9 runs (100 to 101 atoms): 361 to 637 s each on 32 vCPUs (AMD EPYC, Intel Xeon).", "final RPBE single point without spin, in VASP, 9 runs (100 to 101 atoms): 385 to 640 s each on 32 vCPUs (AMD EPYC, Intel Xeon).", "r²SCAN relaxation of the glass with its guest taken out, in VASP, 6 runs (100 atoms): 675 to 1,256 s each on 16 vCPUs (AMD EPYC, Intel Xeon).", "r²SCAN single points, saddles and vibrations along the guest's chains of hops, in VASP, 3 runs (101 atoms): 7,884 to 8,124 s each on 32 vCPUs (Intel Xeon).", "the guest in the host's atoms' places, on the learned potential PET-MAD-S 1.6, 3 runs (101 atoms): 1,057 to 1,415 s each on 32 vCPUs (AMD EPYC, Intel Xeon).", "r²SCAN single points of the guest's gas or crystal, in VASP (2 atoms): 66 s on 16 vCPUs (AMD EPYC).", "PBEsol single points of the guest's gas or crystal, in VASP (2 atoms): 42 s on 16 vCPUs (AMD EPYC).", "RPBE single points of the guest's gas or crystal, in VASP (2 atoms): 51 s on 16 vCPUs (AMD EPYC)."]}